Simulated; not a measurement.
{"formula": "LaIrAs", "space_group": "I4_1md", "property": "phonon-limited electrical resistivity", "method": {"name": "Harmonic phonons and their coupling to the electrons by linear response in r²SCAN, without spin–orbit coupling, and then the Boltzmann equation, whose result our own script scales to the converged plasma energy", "program": "dft", "known_error": "In our tests it gave 0.35 to 1.6 times the measured resistivities of 37 compounds, and typically 0.85 times."}, "notes": ["The mesh of phonons stands for a supercell 12 Å wide. The electrons' smearing of 0.4 eV, with which the phonons were calculated, can hide a weak charge-density wave. For the sums over the Fermi surface, the phonons and their coupling were interpolated onto a much denser mesh.", "The resistivity that is given without an axis is the inverse of the conductivity's mean over directions, the mean free path is a mean too, and the plasma energy a root mean square.", "Spin–orbit coupling is left out, which may matter with Ir.", "In our tests on 20 superconductors, λ in r²SCAN was typically 1.5 times the value inferred from experiment."], "caution": "Some of these results are doubtful; see the notes after them.", "structure": {"cell": {"a": 4.225, "c": 14.901}, "sites": [["La", "4a", 0, 0, 0], ["Ir", "4a", 0, 0, 0.4135], ["As", "4a", 0, 0, 0.5792]], "relaxed_in": "r²SCAN", "starting_structure": "a calculated one from the Materials Project"}, "values": {"resistivity_300K_microohm_cm": 110, "resistivity_by_axis_300K_microohm_cm": {"a": 110, "c": 120}, "resistivity_rise_300K_percent_per_K": 0.34, "resistivity_77K_microohm_cm": 23, "resistivity_of_8nm_wire_along_best_of_three_axes_300K_microohm_cm": 120, "current_weighted_mean_free_path_300K_nm": 2.1, "drude_lifetime_300K_fs": 4.7, "electronic_thermal_conductivity_by_wiedemann_franz_300K_W_per_m_K": 6.6, "plasma_energy_eV": 3.1, "plasma_energy_by_axis_eV": {"a": 3.2, "c": 2.7}, "root_mean_square_fermi_speed_1e6_m_per_s": 0.4, "states_of_both_spins_at_fermi_level_per_eV_per_atom": 0.49, "electron_phonon_coupling_lambda": 0.79, "transport_electron_phonon_coupling": 0.89, "phonon_energy_below_which_half_of_the_transport_coupling_lies_meV": 9.3, "phonon_energy_below_which_half_of_the_resistivity_at_77K_lies_meV": 8.9}, "measured": ["Measured: electron–phonon coupling constant 0.58."], "ground_state": {"method": "r²SCAN", "program": "dft", "energy_above_hull_meV_per_atom": 56, "magnetic_order": "none"}, "notes_on_the_results": {"notes": ["The density of states is averaged over much less than 0.1 eV, and a mean over that range differs from it.", "In μΩ cm, the resistivity is 1207 times the transport coupling, λ_tr, over the square of the plasma energy in eV, times 0.98 for how fully 300 K excites the phonons, and times 0.99 for the rest: the current favours the states that scatter least, and the bands change within kT of the Fermi level. The rise with temperature and the value at 77 K are by Ziman's formula, which at 77 K lay 10 to 80% above the full Boltzmann equation in our tests.", "The mean free path is so short that a real crystal's resistivity would begin to saturate, below the value given. The wire is a square one along a, the best of three directions at right angles, whose walls scatter every electron diffusely. Wires in other directions may differ: in our two tests on cubic metals, they gave up to 7% more in NiAl, and about twice as much in ReO₃.", "The mean free path isn't scaled to the converged plasma energy, and its convergence with the mesh for the Fermi surface wasn't checked. With an eighth of the points on the mesh for the Fermi surface, the resistivity comes out within 1%, and the wire's differs by 1%. The full mesh's density of states is within 3% of the converged one. The phonons' own mesh wasn't refined. The phonons were calculated directly at none of the wavevectors that would double the primitive cell, so an instability there could be missed."]}, "run_times": {"this_property": ["r²SCAN single point, 2 runs (6 atoms): 5 s (64 k-points) and 31 s (800 k-points) on 4 vCPUs (Intel Xeon).", "r²SCAN relaxation (6 atoms, 400 k-points, 4 steps): 30 s on 4 vCPUs (Intel Xeon).", "r²SCAN DFPT electron–phonon coupling with its ground state, Boltzmann resistivity and Eliashberg equations (6 atoms, 243 k-points, 9-point q-mesh, 4,608-point fine k- and q-mesh): 39 min on 16 vCPUs (Intel Xeon).", "Together these used 10 vCPU-hours."]}}